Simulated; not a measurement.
{"material": "amorphous La₂O₃", "defect": "P in place of O", "method": "These results are calculated by density functional theory, in the hybrid HSE06 unless a key names another functional. The film is modelled by 6 periodic cells, with no surface, which were chosen from 9 for a low energy and a wide gap. First the learned potential PET-MAD-S 1.6 quenched them from the melt at about 400 K/ps, with springs to keep hot anions from pairing. r²SCAN then aged each by keeping whichever of over 100 local disturbances lowered it, and r²SCAN+rVV10 relaxed it to zero stress. Plain r²SCAN then relaxed its atoms once more. Each site is a random O atom of a cell. The film only relaxes about the defect, and isn't melted or annealed with it, so an impurity that was there during growth may be bonded otherwise. Our plane-wave PAW DFT code relaxed each charge at fixed volume and spin, first in r²SCAN (500 eV) from distorted starts and from the neighbouring charges' structures, and then in HSE06 (450 eV) from the best of those, at Γ. Spin–orbit coupling and zero-point motion are left out. Charged cells have Kumagai and Oba's correction, and vertical levels that of Gake et al., both in our own code, with the film's dielectric constants from perturbation theory in r²SCAN, at Γ in one to three of its cells.", "known_error": "In our tests, mostly on vacancies, H and main-group guests in oxides and nitrides, a site's thermodynamic level in HSE06 moved by 0.05 eV in VASP at the same structures (root mean square), by 0.2 in a cell four times as large, and by 0.2 with 60% more starts, which moved a mean of six sites by 0.1. Most hardly moved, and a few by 1 eV or more. Those starts moved HSE06's vertical levels by 0.4 eV, and formation energies in both HSE06 and r²SCAN by 0.2, apart from two sites in Si₃N₄. Where we compared them, HSE06's gaps of such cells lay from about 1.5 eV under measured ones (SiO₂ and AlN) to about 1 over (Nb₂O₅), so whether a level near an edge is in a real film's gap isn't settled.", "check_against_measurements": "In HSE06, eleven vertical levels in amorphous oxides were 0.9 eV from measured absorption, photoemission and detrapping energies (root mean square), which misses our bar of 0.6, though an absorption also has the attraction that these leave out. The error in a change was 1.2 eV, against 2.1 for predicting none. HSE06's thermodynamic levels in two silicate glasses failed against redox potentials in melts: under 80% of pairs were in order, and changes were worse than predicting none. A melt compensates each charge and these cells don't, and the errors follow the defect's charge, by about 1 eV for each unit.", "definitions": "A level is the Fermi level at which two relaxed charges are equal in energy, whatever barrier lies between them. A vertical level keeps the atoms of its first charge, and has no attraction between electron and hole. Each method's edges are its own highest filled and lowest empty levels of the same cell with nothing added. They can be tail states, and they and the film's own traps can lie on the miscoordinated atoms that a fast quench leaves. U is the level at which a charge gains an electron less that at which it loses one. It is given only at sites where every carrier is on or beside the defect, so its mean needn't be the difference of the mean levels. A carrier counts as spread if under about half of it lies in a sphere of 15 atoms' volume. So small a cell can't hold a shallow, hydrogen-like state. A state with no unpaired electron is spin-restricted. Each method has its own state of each charge, which is the lowest that it found, except that one with a spread carrier has to be 0.7 eV lower to count, and one with a carrier trapped elsewhere 0.5 eV. Charges that weren't tried can be lower, as the film itself can trap further carriers. A bond is any contact within 0.45 Å of the covalent radii's sum that no third atom bridges at over 80°. Formation energies have the Fermi level at the method's own valence edge, and exchange atoms with black P and O₂ molecules. They leave out what the glass itself gained, where undoing the defect shows a gain. An atom's spin or share is that in its Voronoi cell.", "charges_tried": ["+1", "0", "−1"], "site": "2 of 6", "place_angstrom": [1.49, 7.08, 4.57], "bonds_of_the_O_that_was_there_in_r2scan": "La at 2.37, La at 2.38, La at 2.42, La at 2.60 Å", "the_host_cells_atoms_by_number_of_bonds_in_r2scan": {"La": {"5": 3, "6": 22, "7": 17}, "O": {"3": 2, "4": 45, "5": 16}}, "structure_before_relaxing_made_from_the_r2scan_host": {"lattice_angstrom": [[12.335, 0.01, 0.877], [-0.002, 11.913, -0.196], [0.878, -0.191, 12.396]], "positions_angstrom": {"La1": [11.72, 5.11, 2.46], "La2": [-0.55, 11.29, 6.89], "La3": [0.9, 1.71, 1.1], "La4": [11.91, 8.24, 10.0], "La5": [2.47, 1.95, 6.88], "La6": [9.35, 4.81, 5.57], "La7": [5.28, 7.83, 4.28], "La8": [2.35, 6.82, 10.93], "La9": [1.89, 8.21, 2.51], "La10": [5.73, 7.85, 12.79], "La11": [8.53, 6.84, 8.87], "La12": [2.26, 8.27, 6.53], "La13": [7.99, 1.18, 5.45], "La14": [11.58, 1.24, 11.37], "La15": [8.39, 9.95, 6.96], "La16": [6.01, 4.24, 5.28], "La17": [12.45, 4.73, 8.74], "La18": [10.78, 10.87, 4.15], "La19": [6.68, 4.96, 1.93], "La20": [8.9, 7.6, 3.57], "La21": [12.09, 2.6, 5.4], "La22": [7.6, 1.67, 12.26], "La23": [9.28, 2.29, 2.24], "La24": [8.81, 10.61, 10.52], "La25": [4.78, 1.64, 3.23], "La26": [5.71, 0.94, 9.25], "La27": [4.99, 11.0, 5.89], "La28": [4.18, 5.23, 8.03], "La29": [11.47, 10.15, 0.89], "La30": [1.86, 11.37, 3.78], "La31": [7.36, 10.86, 2.18], "La32": [6.46, 4.61, 10.71], "La33": [4.02, 11.33, 0.02], "La34": [5.31, 8.68, 8.92], "La35": [8.42, 8.11, 0.33], "La36": [2.36, 10.85, 9.66], "La37": [3.16, 4.82, 1.18], "La38": [2.68, 2.66, 10.33], "La39": [10.42, 4.86, 11.69], "La40": [9.26, 2.66, 8.71], "La41": [11.43, 7.8, 6.16], "La42": [2.6, 4.99, 4.57], "O43": [13.7, 0.99, 9.83], "O44": [10.68, 9.62, 11.58], "O45": [9.04, 0.3, 3.48], "O46": [5.75, 0.48, 1.49], "O47": [4.12, 3.51, 6.28], "O48": [9.9, 0.02, 6.37], "O49": [3.83, 12.54, 10.68], "O50": [4.22, 10.81, 8.15], "O51": [10.41, 9.34, 8.23], "O52": [6.82, 8.51, 2.63], "O53": [7.16, 2.91, 3.63], "O54": [9.44, 6.22, 1.58], "O55": [1.07, 9.84, 7.94], "O56": [4.53, 5.93, 11.65], "O57": [6.68, -0.18, 10.95], "O58": [13.6, 3.72, 6.82], "O59": [6.92, 11.98, 7.09], "O60": [12.28, 0.83, 3.84], "O61": [8.77, 4.7, 9.81], "O62": [4.46, 9.42, 14.0], "O63": [2.85, 0.79, 2.04], "O64": [8.97, 3.46, 13.06], "O65": [13.6, 8.9, 11.7], "O66": [9.36, 6.72, 6.78], "O67": [0.82, 0.82, 5.74], "O68": [2.44, 3.52, 12.39], "O69": [7.61, 9.08, 9.07], "O70": [3.99, 6.8, 2.36], "O71": [4.2, 6.32, 5.82], "O72": [7.81, 3.28, 6.62], "O73": [9.55, 9.46, 2.18], "O74": [2.21, 4.11, 8.59], "O75": [9.97, 7.04, 10.69], "O76": [10.15, 0.45, 9.63], "O77": [0.04, 12.14, -0.8], "O78": [4.74, 3.26, 9.47], "O79": [6.17, 6.3, 8.95], "O80": [8.75, 0.69, 0.34], "O81": [6.63, 6.41, 0.06], "O82": [4.5, 4.07, 3.35], "O83": [7.11, 6.02, 4.21], "O84": [11.06, 3.02, 0.91], "O85": [7.36, 2.37, 10.06], "O86": [0.24, 6.95, 7.19], "O87": [5.2, 3.7, 0.49], "O88": [6.73, 9.67, 0.01], "O89": [1.15, 6.62, 0.94], "O90": [3.41, 9.48, 4.81], "O91": [10.41, 3.51, 3.92], "O92": [3.61, 9.33, -1.38], "O93": [6.29, -0.03, 4.3], "O94": [11.18, 3.22, 10.17], "O95": [3.25, 7.37, 8.6], "O96": [12.62, 5.98, 11.01], "O97": [12.51, -1.95, 6.03], "O98": [9.59, 9.13, 5.15], "O99": [1.11, 3.88, 2.87], "O100": [6.24, 9.04, 6.2], "O101": [10.73, 3.74, 7.1], "O102": [12.7, 9.93, 2.89], "O103": [10.87, 6.38, 4.28], "O104": [3.54, 0.73, 5.07], "P105": [1.49, 7.08, 4.57]}}, "gap_in_hse06_ev": 4.82, "gap_in_r2scan_ev": 3.8, "levels": [{"charges": "+1/0", "above_valence_edge_in_hse06_ev": 3.27, "below_conduction_edge_in_hse06_ev": 1.55, "above_valence_edge_in_r2scan_ev": 2.44}, {"charges": "0/−1", "above_valence_edge_in_hse06_ev": 2.44, "below_conduction_edge_in_hse06_ev": 2.39, "above_valence_edge_in_r2scan_ev": 1.77}, {"charges": "+1/−1", "above_valence_edge_in_hse06_ev": 2.85, "below_conduction_edge_in_hse06_ev": 1.97, "above_valence_edge_in_r2scan_ev": 2.11}], "vertical_levels": [{"from_charge": "+1", "to_charge": "0", "above_valence_edge_in_hse06_ev": 4.85, "below_conduction_edge_in_hse06_ev": -0.03, "notes_on_hse06": ["Here it lies within the conduction band."]}, {"from_charge": "0", "to_charge": "+1", "above_valence_edge_in_hse06_ev": 1.11, "below_conduction_edge_in_hse06_ev": 3.72}, {"from_charge": "0", "to_charge": "−1", "above_valence_edge_in_hse06_ev": 3.33, "below_conduction_edge_in_hse06_ev": 1.49}, {"from_charge": "−1", "to_charge": "0", "above_valence_edge_in_hse06_ev": 1.64, "below_conduction_edge_in_hse06_ev": 3.19}], "u_by_charge_in_hse06_ev": {"0": -0.83}, "states_in_hse06": [{"charge": "+1", "unpaired_electrons": 0, "carriers": "on or beside the defect", "lowest_of_the_charges_tried_at_fermi_levels": "below 2.85 eV", "formation_energy_in_r2scan_ev": 2.08, "correction_included_in_hse06_ev": 0.14, "bonds_of_the_added_P": "O at 1.75, La at 3.11, La at 3.28, La at 3.54 Å", "new_bonds_between_anions": ["O62–P105 at 1.75 Å"], "unpaired_electrons_tried_in_either_method": [0, 2], "starts": {"HSE06": 1, "r²SCAN": 22}, "largest_force_ev_per_angstrom": 0.023, "relaxed_positions_of_atoms_that_moved_over_0.15_angstrom": {"La1": [12.06, 5.24, 2.72], "La2": [-0.42, 11.38, 6.77], "La3": [1.11, 1.42, 1.18], "La5": [2.5, 1.64, 6.76], "La6": [9.32, 4.97, 5.52], "La7": [4.95, 7.64, 4.09], "La8": [2.09, 5.54, 10.78], "La9": [1.11, 8.82, 0.49], "La10": [5.32, 7.52, 12.9], "La11": [8.4, 6.71, 8.94], "La12": [2.5, 8.07, 6.91], "La13": [8.11, 1.26, 5.66], "La14": [11.77, 1.52, 11.04], "La15": [8.16, 9.32, 6.54], "La17": [12.48, 4.79, 8.6], "La18": [10.9, 11.21, 4.13], "La19": [6.82, 4.82, 2.1], "La20": [8.79, 7.73, 3.35], "La22": [7.99, 1.53, 12.38], "La23": [9.65, 2.49, 2.39], "La24": [8.87, 10.74, 9.57], "La25": [4.64, 1.44, 3.45], "La26": [5.93, 0.83, 9.35], "La27": [4.99, 10.9, 6.22], "La28": [4.14, 4.79, 8.0], "La29": [10.64, 10.88, 0.56], "La30": [2.11, 10.63, 3.86], "La31": [7.17, 10.84, 2.77], "La32": [6.44, 4.43, 10.71], "La33": [4.42, 11.23, 0.08], "La34": [5.18, 8.0, 9.51], "La35": [7.84, 8.46, -0.08], "La36": [2.43, 10.73, 9.48], "La37": [3.39, 4.43, 1.23], "La38": [2.88, 2.1, 10.27], "La39": [10.47, 5.04, 11.83], "La40": [9.3, 2.84, 8.72], "La41": [11.4, 7.97, 6.0], "La42": [2.75, 4.67, 4.57], "O43": [13.46, 0.74, 9.5], "O44": [10.26, 9.84, 11.18], "O45": [8.92, 0.37, 3.59], "O46": [5.95, 0.55, 1.71], "O47": [4.16, 3.27, 6.09], "O48": [10.35, 0.79, 6.19], "O49": [4.2, 12.21, 10.77], "O50": [4.0, 12.31, 7.87], "O51": [10.26, 9.61, 7.97], "O52": [6.7, 9.19, 4.59], "O53": [7.66, 3.28, 3.88], "O54": [8.33, 6.6, 1.27], "O56": [4.35, 5.68, 11.75], "O57": [7.05, -0.44, 11.13], "O59": [7.28, 11.64, 7.32], "O60": [11.64, 1.36, 3.31], "O61": [8.67, 4.7, 10.0], "O62": [3.79, 8.38, 14.84], "O63": [2.98, 0.24, 2.13], "O64": [9.12, 3.43, 13.11], "O65": [13.18, 9.4, 11.76], "O66": [9.13, 7.07, 6.69], "O67": [0.89, 0.67, 5.37], "O68": [2.66, 3.26, 12.2], "O69": [7.32, 8.83, 8.7], "O70": [4.94, 6.26, 2.12], "O71": [4.22, 6.17, 5.82], "O72": [7.81, 3.37, 6.79], "O73": [9.03, 9.57, 1.79], "O74": [2.12, 3.87, 8.92], "O76": [10.31, 0.64, 9.42], "O77": [0.27, 12.64, -1.06], "O78": [4.88, 3.08, 9.52], "O79": [6.06, 5.89, 8.74], "O80": [9.42, 0.95, 0.38], "O81": [6.02, 7.35, -1.17], "O82": [4.65, 3.8, 3.41], "O84": [11.03, 4.03, 1.07], "O85": [7.55, 2.23, 10.22], "O86": [0.28, 7.01, 6.92], "O87": [5.37, 3.56, 0.46], "O88": [5.92, 9.47, 1.15], "O89": [0.25, 6.77, 0.16], "O90": [3.59, 9.31, 5.19], "O91": [10.62, 3.83, 4.08], "O92": [3.15, 9.3, -0.84], "O93": [6.22, 0.28, 4.7], "O94": [11.16, 3.46, 10.1], "O95": [3.16, 6.74, 8.85], "O96": [12.43, 6.05, 10.64], "O97": [12.42, -1.91, 5.88], "O98": [9.7, 9.33, 4.84], "O99": [1.49, 3.62, 2.81], "O100": [4.03, 9.45, 8.13], "O101": [10.71, 4.02, 7.1], "O102": [12.38, 10.56, 2.36], "O103": [10.62, 6.59, 4.14], "O104": [3.54, 0.23, 5.12], "P105": [1.92, 7.31, 3.12]}}, {"charge": "0", "unpaired_electrons": 1, "carriers": "on or beside the defect", "formation_energy_in_r2scan_ev": 4.53, "bonds_of_the_added_P": "La at 3.01, La at 3.21, La at 3.27, La at 3.37, La at 3.40, La at 3.47, La at 3.55 Å", "atoms_with_most_spin": [{"atom": "P105", "spin": 0.75}], "unpaired_electrons_tried_in_either_method": [1], "starts": {"HSE06": 1, "r²SCAN": 29}, "largest_force_ev_per_angstrom": 0.042, "relaxed_positions_of_atoms_that_moved_over_0.15_angstrom": {"La1": [11.97, 5.27, 2.79], "La2": [-0.4, 11.34, 6.78], "La5": [2.51, 1.58, 6.69], "La6": [9.28, 5.01, 5.62], "La7": [5.09, 7.63, 4.03], "La8": [2.21, 5.56, 10.8], "La9": [1.27, 8.87, 0.5], "La10": [5.43, 7.67, 12.96], "La11": [8.41, 6.72, 9.04], "La12": [2.5, 8.02, 6.83], "La13": [8.08, 1.23, 5.69], "La14": [11.74, 1.44, 11.06], "La15": [8.19, 9.37, 6.63], "La18": [10.91, 11.17, 4.14], "La19": [6.84, 4.8, 2.06], "La20": [8.78, 7.75, 3.37], "La21": [11.9, 2.51, 5.53], "La22": [7.94, 1.42, 12.42], "La23": [9.6, 2.44, 2.43], "La24": [8.89, 10.67, 9.69], "La25": [4.7, 1.47, 3.39], "La26": [5.92, 0.74, 9.33], "La27": [4.96, 10.83, 6.11], "La28": [4.19, 4.78, 7.97], "La29": [10.76, 10.88, 0.6], "La30": [2.12, 10.6, 3.65], "La31": [7.2, 10.77, 2.86], "La32": [6.44, 4.3, 10.7], "La33": [4.14, 11.3, 0.13], "La34": [5.19, 8.01, 9.5], "La35": [8.02, 8.39, 0.05], "La36": [2.53, 10.63, 9.44], "La37": [3.4, 4.49, 1.2], "La38": [2.83, 2.07, 10.19], "La39": [10.51, 4.95, 11.86], "La41": [11.41, 7.97, 6.06], "La42": [2.69, 4.65, 4.57], "O43": [13.46, 0.75, 9.5], "O44": [10.33, 9.8, 11.24], "O45": [8.91, 0.34, 3.65], "O46": [5.94, 0.33, 1.72], "O47": [4.16, 3.22, 6.08], "O48": [10.32, 0.77, 6.25], "O49": [4.13, 12.19, 10.7], "O50": [3.99, 12.25, 7.82], "O51": [10.31, 9.59, 8.06], "O52": [6.64, 9.22, 4.82], "O53": [7.47, 3.16, 3.77], "O54": [8.56, 6.48, 1.31], "O55": [1.11, 9.67, 7.88], "O56": [4.5, 5.77, 11.75], "O57": [7.0, -0.51, 11.17], "O59": [7.25, 11.64, 7.31], "O60": [11.59, 1.36, 3.36], "O61": [8.66, 4.65, 10.04], "O62": [4.12, 9.49, 14.08], "O63": [2.97, 0.75, 1.96], "O64": [9.1, 3.36, 13.09], "O65": [13.24, 9.39, 11.78], "O66": [9.12, 7.06, 6.8], "O67": [0.84, 0.69, 5.36], "O68": [2.7, 3.38, 12.06], "O69": [7.36, 8.84, 8.73], "O70": [4.89, 6.21, 2.05], "O71": [4.24, 6.12, 5.76], "O72": [7.79, 3.36, 6.76], "O73": [9.22, 9.59, 1.87], "O74": [2.18, 3.89, 8.88], "O76": [10.28, 0.59, 9.44], "O77": [0.23, 12.71, -1.03], "O78": [4.89, 3.02, 9.48], "O79": [6.1, 5.85, 8.83], "O80": [9.37, 0.88, 0.4], "O81": [6.11, 7.66, -1.11], "O82": [4.58, 3.82, 3.38], "O84": [11.06, 3.91, 1.16], "O85": [7.55, 2.15, 10.23], "O86": [0.25, 7.0, 7.04], "O87": [5.37, 3.49, 0.49], "O88": [6.36, 8.76, 1.84], "O89": [0.56, 6.69, 0.33], "O90": [3.55, 9.22, 5.01], "O91": [10.48, 3.81, 4.14], "O92": [3.14, 9.34, -1.14], "O93": [6.23, 0.24, 4.7], "O94": [11.18, 3.41, 10.1], "O95": [3.18, 6.72, 8.78], "O96": [12.49, 6.0, 10.74], "O97": [12.43, -1.92, 5.88], "O98": [9.69, 9.32, 4.88], "O99": [1.39, 3.76, 2.73], "O100": [4.06, 9.39, 8.0], "O101": [10.69, 4.02, 7.17], "O102": [12.45, 10.53, 2.42], "O103": [10.56, 6.6, 4.21], "O104": [3.52, 0.19, 4.99], "P105": [1.7, 7.26, 3.46]}}, {"charge": "−1", "unpaired_electrons": 0, "lowest_of_the_charges_tried_at_fermi_levels": "above 2.85 eV", "formation_energy_in_r2scan_ev": 6.3, "correction_included_in_hse06_ev": -0.03, "bonds_of_the_added_P": "La at 2.88, La at 3.12, La at 3.13, La at 3.36, La at 3.37, La at 3.46, La at 3.56 Å", "unpaired_electrons_tried_in_either_method": [0], "starts": {"HSE06": 1, "r²SCAN": 16}, "largest_force_ev_per_angstrom": 0.049, "relaxed_positions_of_atoms_that_moved_over_0.15_angstrom": {"La1": [12.06, 5.29, 2.81], "La2": [-0.38, 11.33, 6.8], "La3": [1.09, 1.64, 1.23], "La5": [2.49, 1.57, 6.75], "La6": [9.28, 4.99, 5.55], "La7": [5.0, 7.54, 4.12], "La8": [2.15, 5.53, 10.8], "La9": [1.21, 8.86, 0.5], "La10": [5.35, 7.69, 12.87], "La11": [8.41, 6.7, 8.95], "La12": [2.48, 8.04, 6.82], "La13": [8.09, 1.24, 5.66], "La14": [11.75, 1.48, 11.06], "La15": [8.24, 9.34, 6.54], "La18": [10.96, 11.21, 4.18], "La19": [6.83, 4.81, 2.09], "La20": [8.77, 7.76, 3.35], "La21": [11.93, 2.53, 5.55], "La22": [7.95, 1.5, 12.39], "La23": [9.65, 2.48, 2.4], "La24": [8.87, 10.72, 9.61], "La25": [4.64, 1.5, 3.48], "La26": [5.92, 0.8, 9.37], "La27": [4.99, 10.88, 6.18], "La28": [4.13, 4.73, 7.98], "La29": [10.69, 10.88, 0.59], "La30": [2.21, 10.47, 3.67], "La31": [7.19, 10.85, 2.74], "La32": [6.43, 4.42, 10.7], "La33": [4.28, 11.25, 0.2], "La34": [5.18, 7.96, 9.44], "La35": [7.9, 8.44, -0.08], "La36": [2.56, 10.61, 9.49], "La37": [3.4, 4.55, 1.23], "La38": [2.83, 2.05, 10.28], "La39": [10.49, 5.0, 11.87], "La40": [9.29, 2.82, 8.74], "La41": [11.5, 7.91, 5.93], "La42": [2.66, 4.64, 4.57], "O43": [13.46, 0.73, 9.54], "O44": [10.3, 9.83, 11.18], "O45": [8.95, 0.34, 3.61], "O46": [5.93, 0.56, 1.74], "O47": [4.19, 3.16, 6.07], "O48": [10.31, 0.8, 6.24], "O49": [4.17, 12.18, 10.77], "O50": [4.0, 12.24, 7.86], "O51": [10.26, 9.64, 7.98], "O52": [6.8, 9.12, 4.53], "O53": [7.58, 3.21, 3.86], "O54": [8.38, 6.57, 1.27], "O55": [1.12, 9.68, 7.89], "O56": [4.41, 5.77, 11.74], "O57": [7.05, -0.42, 11.13], "O59": [7.27, 11.65, 7.32], "O60": [11.62, 1.37, 3.38], "O61": [8.67, 4.68, 10.02], "O62": [4.04, 9.45, 14.04], "O63": [3.0, 0.63, 2.07], "O64": [9.12, 3.4, 13.11], "O65": [13.21, 9.41, 11.77], "O66": [9.13, 7.07, 6.7], "O67": [0.82, 0.71, 5.43], "O68": [2.7, 3.37, 12.15], "O69": [7.35, 8.82, 8.65], "O70": [5.02, 6.37, 2.04], "O71": [4.28, 6.08, 5.82], "O72": [7.81, 3.34, 6.79], "O73": [9.08, 9.56, 1.79], "O74": [2.12, 3.85, 8.94], "O76": [10.29, 0.62, 9.44], "O77": [0.23, 12.73, -0.99], "O78": [4.86, 3.05, 9.53], "O79": [6.07, 5.8, 8.71], "O80": [9.38, 0.92, 0.4], "O81": [6.05, 7.42, -1.23], "O82": [4.64, 3.9, 3.38], "O84": [11.03, 3.98, 1.11], "O85": [7.53, 2.23, 10.23], "O86": [0.23, 7.02, 7.02], "O87": [5.36, 3.61, 0.47], "O88": [6.09, 9.49, 1.06], "O89": [0.43, 6.72, 0.26], "O90": [3.7, 9.26, 5.1], "O91": [10.56, 3.82, 4.12], "O92": [3.12, 9.3, -1.2], "O93": [6.23, 0.24, 4.69], "O94": [11.16, 3.44, 10.12], "O95": [3.14, 6.69, 8.75], "O96": [12.46, 6.04, 10.72], "O98": [9.79, 9.31, 4.84], "O99": [1.45, 3.62, 2.78], "O100": [4.05, 9.39, 8.01], "O101": [10.69, 4.06, 7.16], "O102": [12.35, 10.51, 2.39], "O103": [10.54, 6.57, 4.13], "O104": [3.51, 0.18, 5.07], "P105": [1.74, 7.14, 3.45]}}]}